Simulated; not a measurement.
{"step": "Rh(acac)3* + H* → Rh(acac)2* + Hacac*", "covered_by": "H*, 8 in the cell, or 5.1 a nm²", "abbreviations": {"Hacac": "acetylacetone (enol), C5H8O2", "acac": "acetylacetonate, C5H7O2"}, "face": "Rh(111)", "about": "Part of a network of reactions for the thermal atomic layer deposition of Rh on itself. The slab was cut from the crystal at rev-vdW-DF2's lattice (a = 3.811 Å), and is 6.6 Å thick, with its lowest 50% of atoms held. In rev-vdW-DF2's tests of this slab with Cl, CO and an adatom, a finer k-mesh than the energies' moved an energy of adsorption by up to 0.01 eV (0.6%), a wider cell (where the site was the same) by 0.04 eV (2.1%), and more held layers by 0.06 eV (3.0%), where the percentages are of those energies' mean size. The clean slab has no moment in rev-vdW-DF2, but r²SCAN+rVV10 has a magnetic state that is 3 meV an atom lower, which isn't used.", "method": "Plane-wave PAW DFT in our DFT code. rev-vdW-DF2 made the structures and vibrations, from starts that learned potentials proposed, and r²SCAN+rVV10, optB88-vdW and RPBE are single points on those structures. optB88-vdW is close kin to rev-vdW-DF2, so their agreement shows little. RPBE has no dispersion, so it binds large fragments too weakly, to the slab and to each other. A star marks what is adsorbed. Energies are electronic, with no zero-point energy unless they say so. PET-MAD ran with D3 dispersion. The slab is Rh100, with its lowest 50 atoms held, in a cell of 1.57 nm² by 27.5 Å, with a dipole correction. Its k-mesh is 2×2 shifted for structures and 3×3 for energies, which are extrapolated from a Gaussian smearing of 0.2 eV. Each energy had a search for lower electronic states. rev-vdW-DF2's also tested for a magnet, and the other methods have spin only where it found one. In a bond or a structure the slab's atoms are marked (s) and the layer's (l), and z is from the slab's highest atom under the layer alone. Atoms count as bonded within 1.22 times the sum of their covalent radii plus 0.1 Å, and hollows of different stacking aren't told apart. Wavenumbers are with the slab held still, so by the reduced mass the stretch of a bond to one of its atoms is too low, by up to about half where that atom is much the lighter. The layer is held still too, so the stretch of a heavy atom's bond to one of its light atoms can be several times too low. The layer's copies are spectators, and whatever the equation names is added to them. Every structure has that same count, which stay whole on the slab but are arranged anew, and its energy is taken against the layer alone, as its own search arranged it, which needn't be the lowest way. What is added can squeeze the spectators into the rest of a small cell, which can cost more than on a wide face at this coverage. Only a metal atom that is added, bare or in a complex, may bond to spectators, and not if one of its ligands is their like. Any other bond to one counts as another species, and so as another step. Whether such a layer would form, or last at a process's temperature, isn't tested here. Each reactant and product is at its lowest found, in a cell of its own with the whole layer. But Rh(acac)3* was sought by landing the free molecule, so a lower form may lie behind a barrier. A path may pass through such a form, and the values still count from the given one.", "the_layer_alone_in_rev-vdW-DF2": {"copies_by_their_bonds": {"H to 3 Rh": 8}}, "search": "The learned potential PET-MAD began 64 scans, and refined the lowest. DFT tried 2 of its lowest paths, and a lower one may exist. Moves between sites, of the spectators too, are taken to be faster than the step.", "known_errors": ["Against 15 barriers of small molecules on Ru, Rh, Ir and NiAl, derived from measurements (three are those of functionals that match molecular beams, one of them RPBE), the mean absolute error was 0.41 eV (46% of the mean size) in rev-vdW-DF2, 0.50 (55%) in r²SCAN+rVV10, 0.35 (39%) in optB88-vdW and 0.16 (18%) in RPBE. On average rev-vdW-DF2 put the 7 from the gas 0.56 eV (77%) too low, the 5 splittings on the surface 0.29 eV (31%) too low and the 3 recombinations 0.28 eV (22%) too high. In rev-vdW-DF2, 29 differences between them of over 0.2 eV (0.87 on average) were 58% off, and 86% had the right sign. So rev-vdW-DF2 missed our pass mark (0.2 eV and 25%, with differences under 50% off and 85% right in sign). RPBE met it. Trends between faces are barely tested. No measured case had a halogen, a precursor or a large ligand, or was on Mo or a silicide.", "In all 26 whole reactions that were checked against tabulated enthalpies (of metal halides, carbonyls and RuO₄), all four methods put the way from the gaseous precursor to the film too far uphill, by a mean 1.6 to 1.9 eV a molecule (47% to 57% of the mean size). Their spread doesn't show this error, and how it's shared among the steps is unknown.", "That check is of clean faces. Among spectators only two values were checked, water's binding among O on Ru and CO's barrier to burning among O on Rh (with 0.44 of a layer, against the measured 0.5), and the mean absolute error was 0.18 eV (20% of the mean size) in rev-vdW-DF2, 0.33 (37%) in r²SCAN+rVV10, 0.18 (21%) in optB88-vdW and 0.27 (30%) in RPBE. These are too few for a pass.", "A lower arrangement may exist. A fragment that is no step's reactant has seldom had such a start.", "Of 161 random states and tops on covered faces, a search twice as long from another seed found one lower by over 0.1 eV for 29 (18%), by 1.12 eV at most, and only a higher one for 25. It found one for 1 of the 2 that had none.", "In 14 random cases with no spin in the narrower cells, VASP's r²SCAN+rVV10 gave the saddles' heights over their two ends within 0.008 eV of this program's on average (1.0% of their mean size), and 0.04 eV at worst."], "outcome": "The top is a saddle that was converged on DFT's forces, with a negative curvature along its mode. DFT relaxations from its two sides gave the structures before and after it. Those could stop at 0.05 eV/Å, so either may be a shelf and no true minimum. It's the highest point of a path of several stages, not all of which DFT followed.", "top_above_the_reactants_eV": {"covered": {"rev-vdW-DF2": 1.48, "r²SCAN+rVV10": 1.69, "optB88-vdW": 1.41, "RPBE": 1.29, "range": "0.40 eV, 27% of their mean size (0.28 eV without RPBE)"}}, "rates": {"about": "By transition-state theory, at kT/h over the highest in free energy of the top and the two sides, with no tunnelling, diffusion or count of equivalent paths. Where two fragments meet, a constant is per site, and is to be multiplied by both coverages. The adsorbate's atoms vibrate harmonically on a rigid slab, with imaginary modes and those under 50 cm⁻¹ raised to that, which understates the entropy of what is loosely bound. They leave out the layer's own vibrations and the entropy of its arrangements. The products apart have no energy here, so no rise to them is counted.", "°C": [200, 300, 400], "forward": {"rev-vdW-DF2_zero_point_change_to_the_top_eV": 0.07, "rev-vdW-DF2_prefactor_over_the_top_at_300_°C_per_s": "3.1e+13", "log10_rate_constant_per_s": {"rev-vdW-DF2": [-3.1, -0.1, 2.0], "r²SCAN+rVV10": [-5.3, -2.0, 0.4], "optB88-vdW": [-2.4, 0.4, 2.4], "RPBE": [-1.1, 1.5, 3.3], "range": [4.2, 3.5, 2.9], "range_without_RPBE": [2.9, 2.4, 2.0]}}}, "in_rev-vdW-DF2": {"apart": {"Rh(acac)3*": "C to 1 Rh (×5); O to 1 Rh (×3)", "H*": "H to 3 Rh"}, "along_the_path": {"before": {"eV_against_the_top_on_the_structures_mesh": -0.56, "parting_Rh1–O35_Å": 2.05, "forming_O43–H44_Å": 0.99, "bonded": "C to 1 Rh (×5); O to 1 Rh (×2)"}, "top": {"eV_against_the_top_on_the_structures_mesh": 0.0, "parting_Rh1–O35_Å": 2.28, "forming_O43–H44_Å": 0.98, "bonded": "C to 1 Rh (×5); O to 1 Rh (×3)"}, "after": {"eV_against_the_top_on_the_structures_mesh": -0.26, "parting_Rh1–O35_Å": 3.39, "forming_O43–H44_Å": 0.99, "bonded": "C to 1 Rh (×5); O to 1 Rh (×3)"}}, "at_the_top": {"bonds_to_the_slab_Å": {"C8–Rh(s)": [2.17], "C10–Rh(s)": [2.14], "O15–Rh(s)": [2.07], "C34–Rh(s)": [2.22], "O35–Rh(s)": [2.04], "C36–Rh(s)": [2.18], "C38–Rh(s)": [2.12], "O43–Rh(s)": [2.38]}, "own_bonds_Å": {"C2–C6": 1.51, "Rh1–O7": 2.05, "C6–O7": 1.26, "C6–C8": 1.46, "C8–C10": 1.5, "C10–C11": 1.52, "Rh1–O15": 2.04, "C10–O15": 1.4, "C16–C20": 1.51, "Rh1–O21": 2.0, "C20–O21": 1.28, "C20–C22": 1.41, "C22–C24": 1.41, "C24–C25": 1.51, "Rh1–O29": 2.02, "C24–O29": 1.29, "C30–C34": 1.51, "Rh1–O35": 2.28, "C34–O35": 1.37, "C34–C36": 1.47, "C36–C38": 1.44, "C38–C39": 1.51, "C38–O43": 1.43}, "bader_charge_e": -0.54, "bader_charges_e": {"Rh1": 1.14, "C2": 0.0, "C6": 0.8, "O7": -1.05, "C8": -0.13, "C10": 0.45, "C11": 0.03, "O15": -0.97, "C16": 0.02, "C20": 0.74, "O21": -1.06, "C22": -0.07, "C24": 0.73, "C25": 0.02, "O29": -1.06, "C30": 0.02, "C34": 0.51, "O35": -0.98, "C36": -0.07, "C38": 0.37, "C39": 0.01, "O43": -1.03}, "work_function_eV": {"the_layer_alone": 5.48, "with_it": 4.02}, "moment_of_the_cell_μB": 0.76, "wavenumbers_cm-1": "128i 41 54 63 70 80 85 89 92 97 99 111 114 132 141 169 177 180 190 194 200 212 217 221 227 241 246 250 260 263 270 291 298 303 322 365 370 392 420 423 437 441 443 470 506 523 534 574 577 595 606 616 649 667 671 752 773 803 822 838 870 923 927 929 933 954 979 984 990 998 1001 1007 1009 1010 1014 1016 1057 1071 1102 1149 1155 1158 1184 1208 1250 1292 1292 1334 1335 1337 1347 1348 1350 1383 1397 1400 1408 1408 1410 1413 1416 1419 1420 1422 1425 1439 1444 1477 1498 1511 2700 2881 2903 2909 2916 2935 2943 2951 2975 2985 2991 2998 3004 3008 3014 3015 3023 3029 3046 3048 3104 3501", "to_the_nearest_spectators_Å": ["H40–H(l) 2.65", "H12–H(l) 2.67", "C11–H(l) 2.69"]}}, "notes": ["Some of the clean face's values are from a cell of another width.", "The clean face's top is no saddle."], "doubts": ["Some of these results are doubtful; see the notes after them."], "notes_on_the_results": {"doubts": ["The top has a moment, but r²SCAN+rVV10 would make the whole slab a magnet. So that method ran without spin, and its energy includes rev-vdW-DF2's change with spin, of -0.05 eV.", "The clean face's top has a moment, but r²SCAN+rVV10 would make the whole slab a magnet. So that method ran without spin, and its energy includes rev-vdW-DF2's change with spin, of -0.04 eV.", "The new bond has already formed in the minimum before this top. DFT didn't follow the way there, so the barrier may be too low."]}, "run_times": ["a search for a fragment's layers with the learned potential PET-MAD (137 atoms): 1,607 s on 16 vCPUs (AMD EPYC).", "anneals by molecular dynamics, and relaxations with a learned potential, and not DFT (108 atoms): 67 s on one shared H100.", "relaxations with a learned potential, and not DFT (108 atoms): 1 s on one shared H100.", "rev-vdW-DF2 relaxation of a slab in our DFT code, 4 runs (108 atoms): 54 to 100 s each on 16 vCPUs (AMD EPYC, Intel Xeon).", "rev-vdW-DF2 single point on a slab in our DFT code, with a search for lower electronic states, 4 runs (108 to 152 atoms): 49 to 878 s each on 16 vCPUs (AMD EPYC).", "a search for a fragment's poses with the learned potential PET-MAD (143 atoms): 920 s on 16 vCPUs (AMD EPYC).", "a search for a step's saddles with the learned potential PET-MAD, 2 runs (144 to 152 atoms): 5,550 to 5,766 s each on 16 vCPUs (AMD EPYC).", "a search for a fragment's poses among spectators with the learned potential PET-MAD (151 atoms): 548 s on 16 vCPUs (AMD EPYC).", "rev-vdW-DF2 search for a saddle and its ends in our DFT code, with the learned potential PET-MAD choosing the steps (152 atoms): 26,373 s on 16 vCPUs (AMD EPYC).", "r²SCAN+rVV10 single point on a slab in our DFT code, with a search for lower electronic states, 2 runs (108 to 152 atoms): 271 to 613 s each on 16 vCPUs (AMD EPYC).", "optB88-vdW single point on a slab in our DFT code, with a search for lower electronic states (108 atoms): 90 s on 16 vCPUs (AMD EPYC).", "RPBE single point on a slab in our DFT code, with a search for lower electronic states (108 atoms): 100 s on 16 vCPUs (AMD EPYC).", "rev-vdW-DF2 single point on a slab in our DFT code, with a search for lower electronic states (152 atoms): 440 s on 32 vCPUs (AMD EPYC).", "optB88-vdW single point on a slab in our DFT code, with a search for lower electronic states (152 atoms): 597 s on 32 vCPUs (AMD EPYC).", "RPBE single point on a slab in our DFT code, with a search for lower electronic states (152 atoms): 396 s on 32 vCPUs (AMD EPYC).", "rev-vdW-DF2 force constants of an adsorbate by finite differences in our DFT code, 8 runs (152 atoms): 2,729 to 4,494 s each on 16 vCPUs (AMD EPYC)."]}